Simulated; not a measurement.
{"formula": "Ba3AgGa4", "space_group": "Pmmn", "property": "relaxed structure and formation energy", "method": {"name": "r²SCAN", "program": "dft", "known_error": "On alloys and other crystals with few anions or none in our tests, it missed measured formation enthalpies by 0.05 eV per atom and volumes by 1.5% on average. Its competing phases and elements may have used any of our builds. Put on one zero, their energies agreed within 0.13 meV per atom in nine of ten, but about one magnetic run in fifty ended in another state."}, "notes": ["A learned potential took the relaxation's first steps, and DFT finished it. No distortion of lower symmetry was looked for, except any that an order of spins or orbitals brings, so the crystal may be unstable against one.", "The hull is built from a list of measured and predicted phases of these elements, in the same method. Most of those were relaxed by a learned potential and then loosely by DFT, which in a few left the potential's cell as it was.", "In our tests the cohesive energies of 22 transition metals missed by 0.4 eV per atom on average, and a compound carries its elements' errors in proportion.", "The states at the Fermi level are averaged over about 0.1 eV.", "A label such as Ba1 counts that element's sites, in the structure's order.", "The formation energy is relative to bcc Ba, fcc Ag and α-Ga.", "Our list of phases has no other structure of this formula, so none was compared."], "values": {"formation_energy_eV_per_atom": -0.422, "energy_above_hull_meV_per_atom": 80, "cohesive_energy_eV_per_atom": 2.96, "band_gap_eV": 0.0, "states_at_fermi_level_per_eV_per_atom": 0.33, "unenhanced_sommerfeld_coefficient_mJ_per_K2_per_mol_of_atoms": 0.77, "density_g_per_cm3": 5.46, "volume_Å3_per_atom": 30.37, "magnetic_order": "none", "dimensions_of_bonding": 3, "is_polar": false, "nearest_neighbours_Å": {"Ga–Ga": 2.65, "Ag–Ga": 2.71, "Ba–Ag": 3.22}, "neighbours": {"Ba1": "2 Ag at 3.23 Å, 8 Ga (2 at 3.53, 2 at 3.58 and 4 at 3.74 Å) and 2 Ba at 3.85 Å", "Ba2": "1 Ag at 3.22 Å, 8 Ga at 3.56 to 3.73 Å and 3 Ba (1 at 3.85 and 2 at 3.87 Å)", "Ag": "4 Ga (2 at 2.71 and 2 at 2.73 Å) and 4 Ba (2 at 3.22 and 2 at 3.23 Å)", "Ga1": "3 Ga (2 at 2.65 and 1 at 2.84 Å), 1 Ag at 2.73 Å and 6 Ba at 3.56 to 3.74 Å", "Ga2": "4 Ga (2 at 2.65, 1 at 2.94 and 1 at 3.31 Å), 1 Ag at 2.71 Å and 6 Ba (1 at 3.53, 3 at 3.58 and 2 at 3.73 Å)"}, "lowest_mixture_of_other_formulas": [{"formula": "BaGa2", "space_group": "P6/mmm", "share_of_atoms": 0.469, "formation_energy_eV_per_atom": -0.577, "structure_is_from": "the Materials Project"}, {"formula": "Ba5Ga6", "space_group": "P6_3/mcm", "share_of_atoms": 0.344, "formation_energy_eV_per_atom": -0.515, "structure_is_from": "the Materials Project"}, {"formula": "BaAg2", "space_group": "P6/mmm", "share_of_atoms": 0.188, "formation_energy_eV_per_atom": -0.291, "structure_is_from": "the Materials Project"}], "energy_above_that_mixture_meV_per_atom": 80}, "structure": {"origin_choice": 2, "cell": {"a": 6.243, "b": 12.355, "c": 6.299}, "sites": [["Ba", "2a", 0.25, 0.25, 0.0526], ["Ba", "4e", 0.25, 0.498, 0.6813], ["Ag", "2b", 0.25, 0.75, 0.8134], ["Ga", "4e", 0.25, 0.6352, 0.1835], ["Ga", "4f", 0.5147, 0.25, 0.5481]], "relaxed_in": "r²SCAN", "before_relaxation": {"source": "a calculated one from the Alexandria database", "space_group": "Pmmn", "origin_choice": 2, "cell": {"a": 6.186, "b": 12.544, "c": 6.416}, "sites": [["Ba", "2a", 0.25, 0.25, 0.0446], ["Ba", "4e", 0.25, 0.5004, 0.6862], ["Ag", "2b", 0.25, 0.75, 0.8152], ["Ga", "4e", 0.25, 0.6343, 0.1858], ["Ga", "4f", 0.5066, 0.25, 0.5422]]}}, "notes_on_the_results": {"notes": ["The BaAg₂ in the mixture lies 7 meV per atom below a measured form, which is in space group Imma (COD 2009180).", "No moments survive from a start with parallel spins."]}, "run_times": {"relaxation_and_ground_state": ["The learned potential PET-MAD, first guess at the structure, which DFT may not use (16 atoms): 9 s on 4 vCPUs (Intel Xeon).", "r²SCAN single point, 2 runs (16 atoms): 17 s (64 k-points, light settings) and 26 s (18 k-points, spin-polarised) on 4 vCPUs (Intel Xeon).", "r²SCAN single point, 2 runs (16 atoms): 7 s (180 k-points) and 11 s (64 k-points, spin-polarised, light settings) on 16 vCPUs.", "r²SCAN relaxation (16 atoms, 72 k-points, 6 steps): 21 s on 16 vCPUs (Intel Xeon).", "r²SCAN single point with band energies (16 atoms, 100 k-points, bands at 110 k-points): 22 s on 16 vCPUs (Intel Xeon).", "Together these used 20 vCPU-minutes."]}}